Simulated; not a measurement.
{"formula": "La3SnO6", "space_group": "R-3", "property": "elastic stiffness", "method": {"name": "r²SCAN, from the stresses under strains of about 1% with the atoms relaxed, at 0 K", "program": "dft", "known_error": "In our tests of r²SCAN on semiconductors and insulators without moments, the bulk modulus was typically 6% from the measured one (167 crystals), and the shear modulus 4%, mostly too high (57)."}, "notes": ["The constants are the independent ones, in Voigt's notation, with x along a and y in the plane of a and b.", "The first three moduli are a polycrystal's, as Hill's means of Reuss's and Voigt's bounds, and they give the sound speeds and the Debye temperature. The hydrostatic bulk modulus is a single crystal's, in the limit of zero pressure. The minimum conductivity is Cahill's estimate of what vibrations alone would carry in the same solid fully disordered, at high temperature, and isn't the crystal's.", "An elastically stable crystal can still have unstable vibrations.", "The values leave out spin–orbit coupling.", "The remaining notes are on the crystal's structure and ground state.", "The gap in r²SCAN is typically 20 to 30% too narrow, by our tests."], "structure": {"cell": {"a": 10.299, "c": 11.44}, "sites": [["La", "18f", 0.0394, 0.2662, 0.203], ["Sn", "3a", 0, 0, 0], ["Sn", "3b", 0, 0, 0.5], ["O", "18f", 0.0274, 0.1756, 0.8899], ["O", "18f", 0.0363, 0.2359, 0.4068]], "relaxed_in": "r²SCAN", "starting_structure": "a calculated one from the Alexandria database"}, "values": {"bulk_modulus_GPa": 116, "shear_modulus_GPa": 38.1, "young_modulus_GPa": 103, "poisson_ratio": 0.35, "elastically_stable": true, "elastic_constants_GPa": {"C11": 172, "C12": 79.2, "C13": 97.7, "C33": 152, "C44": 37.8, "C14": -4.9, "C15": 5.1}, "density_g_per_cm3": 5.99, "hydrostatic_bulk_modulus_GPa": 116, "bulk_modulus_bounds_GPa": [116, 116], "shear_modulus_bounds_GPa": [37.0, 39.2], "universal_anisotropy_index": 0.3, "bulk_over_shear_modulus": 3.05, "young_moduli_along_x_y_z_GPa": [105, 105, 75.9], "linear_compressibilities_along_x_y_z_per_TPa": [2.83, 2.83, 2.95], "longitudinal_sound_speed_km_per_s": 5.28, "transverse_sound_speed_km_per_s": 2.52, "mean_sound_speed_km_per_s": 2.84, "debye_temperature_K": 325, "minimum_lattice_thermal_conductivity_W_per_m_K": 0.85}, "ground_state": {"method": "r²SCAN", "program": "dft", "energy_above_hull_meV_per_atom": 104, "magnetic_order": "none"}, "run_times": {"this_property": ["r²SCAN relaxation in a fixed cell for the elastic constants, 5 runs (20 atoms, 54 k-points): from 8 s (1 step) to 39 s (6 steps) on 16 vCPUs (AMD EPYC), summing to 2.2 min."]}}